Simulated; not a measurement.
{"formula": "C18H24N2O10S2", "space_group": "P-1", "property": "relaxed structure and formation energy", "method": {"name": "r²SCAN+rVV10", "program": "dft", "known_error": "On molecular and organic crystals with hydrogen in our tests, none with a Hubbard U, it put 14 formation energies 0.1 eV per atom below their measured enthalpies, and made volumes 5% too small, on average. Its competing phases and elements may have used any of our builds. Put on one zero, their energies agreed within 0.13 meV per atom in nine of ten, but about one magnetic run in fifty ended in another state."}, "notes": ["The hull is built from a list of measured and predicted phases of these elements, in the same method. Most of those were relaxed by a learned potential and then loosely by DFT, which in a few left the potential's cell as it was.", "The formation energy leaves out zero-point energy, which matters with so much hydrogen, and in our tests those of compounds rich in N–H bonds lay 0.06 to 0.19 eV per atom below their measured enthalpies.", "The cohesive energy is relative to free atoms, and not to free molecules.", "An organic compound can lie far above the hull and still keep, since its bonds change only over high barriers.", "The groups are judged by their atoms' distances, and leave out bonds to metals.", "A label such as C1 counts that element's sites, in the structure's order.", "The formation energy is relative to graphite, H₂ molecules, O₂ molecules, N₂ molecules and orthorhombic S₈.", "Our list of phases has no other structure of this formula, so none was compared.", "In a crystal of molecules, the gap in r²SCAN+rVV10 was typically 35 to 45% narrower than by G₀W₀ in our tests."], "values": {"formation_energy_eV_per_atom": -0.47, "energy_above_hull_meV_per_atom": 150, "cohesive_energy_eV_per_atom": 4.74, "band_gap_eV": 3.27, "gap_is_direct": true, "least_direct_gap_eV": 3.27, "density_g_per_cm3": 1.66, "volume_Å3_per_atom": 8.79, "magnetic_order": "none", "covalent_groups_of_non_metals_per_formula_unit": {"C12H8O6S2": 1, "C3H8NO2": 2}, "dimensions_of_bonding": 0, "is_polar": false, "nearest_neighbours_Å": {"H–O": 1.01, "H–N": 1.03, "C–H": 1.08, "C–O": 1.23, "C–C": 1.39, "O–S": 1.46}, "neighbours": {"C1, C4, C8 and C9": "1 H at 1.08 Å and 2 C at 1.39 to 1.40 Å (C–C–C 119 to 122°)", "C2": "3 C (2 at 1.40 and 1 at 1.48 Å)", "C3": "2 H at 1.09 Å (108° apart), 1 N at 1.49 Å and 1 C at 1.52 Å (N–C–C 109°)", "C5": "2 O at 1.23 and 1.31 Å (124° apart) and 1 C at 1.50 Å", "C6": "2 C at 1.39 Å (120° apart) and 1 S at 1.77 Å", "C7": "2 H at 1.09 and 1.10 Å (106° apart) and 2 C at 1.50 and 1.52 Å (C–C–C 113°)", "H1, H2, H4, H6, H9, H10, H11 and H12": "1 C at 1.08 to 1.10 Å", "H3, H7 and H8": "1 N at 1.03 to 1.04 Å, facing 1 O at 1.79 to 1.88 Å (N–H···O 155 to 164°)", "H5": "1 O at 1.01 Å, facing 1 O at 1.61 Å (O–H···O 176°)", "O1": "1 C at 1.23 Å", "O2, O4 and O5": "1 S at 1.46 to 1.47 Å", "O3": "1 H at 1.01 Å and 1 C at 1.31 Å", "N": "3 H (2 at 1.03 and 1 at 1.04 Å) and 1 C at 1.49 Å", "S": "3 O (2 at 1.46 and 1 at 1.47 Å) and 1 C at 1.77 Å"}, "lowest_mixture_of_other_formulas": [{"formula": "H2O", "space_group": "R-3", "share_of_atoms": 0.402, "formation_energy_eV_per_atom": -1.067, "structure_is_from": "the Materials Project"}, {"formula": "C", "share_of_atoms": 0.312}, {"formula": "(NH4)2CO3·H2O", "space_group": "Pnma", "share_of_atoms": 0.152, "formation_energy_eV_per_atom": -0.855, "structure_is_from": "OQMD"}, {"formula": "(NH4)2S5", "space_group": "P2_1/c", "share_of_atoms": 0.1, "formation_energy_eV_per_atom": -0.3, "structure_is_from": "the Materials Project"}, {"formula": "(NH4)2SO4", "space_group": "Pna2_1", "share_of_atoms": 0.034, "formation_energy_eV_per_atom": -0.92, "structure_is_from": "the Materials Project"}], "energy_above_that_mixture_meV_per_atom": 150}, "structure": {"cell": {"a": 5.249, "b": 7.178, "c": 13.35, "alpha": 98.76, "beta": 90.47, "gamma": 97.82}, "sites": [["C", "2i", 0.0141, 0.4313, 0.2654], ["C", "2i", 0.0475, 0.5361, 0.5526], ["C", "2i", 0.0934, 0.1481, 0.8223], ["C", "2i", 0.1026, 0.4993, 0.3641], ["C", "2i", 0.1424, 0.0934, 0.633], ["C", "2i", 0.2319, 0.6697, 0.7519], ["C", "2i", 0.2714, 0.1673, 0.7345], ["C", "2i", 0.291, 0.6438, 0.5725], ["C", "2i", 0.3839, 0.709, 0.6708], ["H", "2i", 0, 0.0025, 0.8206], ["H", "2i", 0.0572, 0.7613, 0.1775], ["H", "2i", 0.1234, 0.2058, 0.9801], ["H", "2i", 0.1361, 0.4544, 0.202], ["H", "2i", 0.2095, 0.0563, 0.4901], ["H", "2i", 0.2926, 0.5805, 0.3755], ["H", "2i", 0.3411, 0.3429, 0.9235], ["H", "2i", 0.374, 0.1123, 0.9249], ["H", "2i", 0.3526, 0.3162, 0.7346], ["H", "2i", 0.4355, 0.0901, 0.7408], ["H", "2i", 0.4126, 0.6783, 0.5111], ["H", "2i", 0.4259, 0.21, 0.3157], ["O", "2i", 0.085, 0.9769, 0.3784], ["O", "2i", 0.1485, 0.7547, 0.9438], ["O", "2i", 0.2988, 0.111, 0.5576], ["O", "2i", 0.4931, 0.5677, 0.8932], ["O", "2i", 0.4543, 0.0959, 0.121], ["N", "2i", 0.2436, 0.2063, 0.9195], ["S", "2i", 0.3633, 0.7299, 0.8769]], "relaxed_in": "r²SCAN+rVV10", "before_relaxation": {"source": "a measured one from the Crystallography Open Database", "space_group": "P-1", "cell": {"a": 5.456, "b": 7.392, "c": 13.48, "alpha": 99.2, "beta": 90.04, "gamma": 101.47}, "sites": [["C", "2i", 0.0238, 0.4313, 0.2677], ["C", "2i", 0.0455, 0.5358, 0.553], ["C", "2i", 0.0887, 0.1514, 0.8221], ["C", "2i", 0.1078, 0.4977, 0.3663], ["C", "2i", 0.142, 0.0957, 0.6346], ["C", "2i", 0.2204, 0.6669, 0.7521], ["C", "2i", 0.266, 0.1699, 0.7364], ["C", "2i", 0.2886, 0.6392, 0.5753], ["C", "2i", 0.3752, 0.7031, 0.6736], ["H", "2i", 0.013, 0.035, 0.8193], ["H", "2i", 0.033, 0.774, 0.1792], ["H", "2i", 0.125, 0.207, 0.97], ["H", "2i", 0.128, 0.456, 0.219], ["H", "2i", 0.21, 0.066, 0.505], ["H", "2i", 0.272, 0.565, 0.376], ["H", "2i", 0.311, 0.324, 0.9204], ["H", "2i", 0.337, 0.135, 0.93], ["H", "2i", 0.346, 0.302, 0.7339], ["H", "2i", 0.396, 0.109, 0.741], ["H", "2i", 0.405, 0.674, 0.5251], ["H", "2i", 0.473, 0.242, 0.318], ["O", "2i", 0.0809, 0.9778, 0.3772], ["O", "2i", 0.1284, 0.7577, 0.9386], ["O", "2i", 0.2932, 0.1153, 0.561], ["O", "2i", 0.4589, 0.5849, 0.8975], ["O", "2i", 0.48, 0.091, 0.1199], ["N", "2i", 0.2312, 0.2104, 0.9199], ["S", "2i", 0.3402, 0.7353, 0.8777]]}}, "measured": ["Measured at an unlisted temperature: a = 5.456 Å, b = 7.392 Å, c = 13.480 Å, α = 99.20°, β = 90.04° and γ = 101.47° (Liao et al., Acta Crystallographica C, 2001; COD 2012240). The relaxed volume is 6.3% smaller. In the measured cell, the relaxed fractional coordinates put every atom but H within 0.25 Å of its measured place, and every H within 0.32 Å. A measured place of H is often rough, above all where it was found with X-rays, which hardly see H and put it too near the atom that it is bonded to."], "notes_on_the_results": {"notes": ["DFT reaches this structure both by itself and after a learned potential has taken the relaxation's first steps. No distortion of lower symmetry was looked for, except any that an order of spins or orbitals brings, so the crystal may be unstable against one.", "Its volume ends 6% smaller than in the measured structure from which it began. The calculation leaves out thermal and zero-point expansion.", "The strongest bonds, judged by their lengths, form separate C₁₂H₈O₆S₂ and C₃H₈O₂N groups, and the shortest contact between those is H–O at 1.61 Å. That joins two of one kind of part, and not parts of different kinds. Between atoms other than H it is O–O at 2.62 Å.", "No moments survive from a start with parallel spins.", "The band gap is direct, at the zone-boundary point k = (0.5, 0, 0). Here k is in the reciprocal axes of the conventional cell."]}, "run_times": {"relaxation_and_ground_state": ["The learned potential PET-MAD, first guess at the structure, which DFT may not use (56 atoms): 31 s on 4 vCPUs (AMD EPYC).", "r²SCAN+rVV10 single point, 2 runs (56 atoms, 24 k-points, spin-polarised): 12 to 15 s each on 16 vCPUs (AMD EPYC).", "r²SCAN+rVV10 relaxation, 5 runs (56 atoms): from 8 s (18 k-points, 2 steps) to 38 s (24 k-points, 15 steps) on 16 vCPUs, summing to 1.7 min.", "r²SCAN+rVV10 single point with band energies, 3 runs (56 atoms, 24 k-points): from 11 s (bands at 24 k-points) to 25 s (bands at 111 k-points) on 16 vCPUs (AMD EPYC), summing to 49 s.", "Together these used 50 vCPU-minutes."]}}